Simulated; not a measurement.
{"film": "porous organosilicate glass (SiCOH) with two methyl groups to three Si", "guest": "Sn", "method": "Plane-wave PAW DFT in our DFT code, at Γ, in fixed periodic cells with one added atom of the guest. Many starts were proposed by a learned potential, and r²SCAN found every structure here, with a cutoff of 330 eV, coarse grids and a held total spin. Energies are single points at those structures, with a free spin and the program's search for lower electronic states, in r²SCAN, r²SCAN+rVV10 and PBEsol at 570 eV, and in HSE06 and DD-PBE0 at 510 eV. (The cutoffs are smooth, and the program's warnings quote their upper ends, 10% higher.) Another method may prefer another site, spin or path than r²SCAN's. DD-PBE0 is PBE0 with 1/ε∞ of exact exchange, here 0.54. A full shell with a wide gap was tested for a magnetic state only in r²SCAN. There is no spin–orbit coupling, and no thermal or zero-point term. A cell's highest filled and lowest empty Kohn–Sham levels are given where they lie at the guest, shifted for its images, which can put them outside the gap.", "cells": "The film is modelled by 5 periodic cells, with no surface, which were chosen from 12 for a low energy and a wide gap. Each was built from chosen groups, with no dangling bond, by Wooten, Winer and Weaire's bond switching on our own rough springs, at a chosen 1.12 g/cm³ and around a pore about 1 nm wide, so its chemistry is assumed, and a deposited film has more defects. The learned potential PET-MAD-S 1.6 then relaxed each, with or without a brief anneal, and kept whichever of 50 or more local disturbances lowered it, and r²SCAN+rVV10 relaxed it to zero stress. This record uses 3 of them.", "check_against_measurements": "We found no measured energy of solution or charge level to check these against. Ten ions' bonds in silica, two silicate glasses and As₂Se₃ were a mean of 3.7% from those in X-ray absorption, and mostly too long, which missed our mark of 3%. The measured ions have compensating charges nearby, which these lack, and six are in a glass of another composition.", "known_errors": "Cells scatter by a median 0.14 eV, and in 10 trials another seed's first search moved the stablest energy by a mean of 0.15 eV (each about 6% of a typical one), and at worst by 0.65 eV. In cells four times as large, 9 energies at charge +1 moved by a mean of 0.02 eV (about 1%), 16 at +2 by 0.10 eV (2%), and 10 at higher charges by 0.25 eV (5%), and at worst by 0.53 eV. About a tenth of charged sites have a potential that is centred away from the guest, and can be further off. VASP's r²SCAN, at the same structures, differed from 21 energies of solution by a mean of 0.04 eV (1.5%). A search twice as hard found a site over 0.1 eV lower for 16 of 81 charges, and ended that much higher for 3. Real films have rarer and deeper sites, and other defects, than a few small cells do, and their density may differ.", "film_alone": {"atoms_in_a_cell": {"Si": 27, "C": 18, "O": 45, "H": 54}, "density_g_per_cm3": 1.29, "r²SCAN_permittivity_at_Γ_as_a_median_of_three_cells": {"static": 2.59, "optical": 1.85}, "gap_at_Γ_eV": {"r²SCAN": 6.39, "r²SCAN+rVV10": 6.26, "PBEsol": 5.65, "HSE06": 7.02, "DD-PBE0": 10.24}}, "definitions": "An energy of solution is that of moving one atom from its own crystal (white (β) Sn, relaxed in each semilocal method on a dense mesh), or from the vacuum, to the lowest site found in a cell. Any electrons go to or from the middle of that method's gap. A real contact sets another Fermi level, and each eV higher adds the charge × 1 eV, so a negative energy needn't mean that the metal dissolves. A charge is the whole cell's, and needn't be the guest's oxidation state. Its images are corrected by Kumagai and Oba's scheme. Charges from 0 to +2 were tried. A learned potential relaxed over 100 starts in a cell, in its voids and its bonds, and at each charge r²SCAN relaxed the lowest few and some others. The guest replaces no atom, so a slow reaction with the film could end lower. A charge has values only if r²SCAN leaves no loose electron, hole or spin in the film in at least half of the cells, though the film's own bonds may take up or give a pair of electrons. A level under 0 or over the gap lies in a band. Two of the film's atoms count as bonded up to 0.33 Å over their covalent radii's sum, unless both are Si, Ge, B or P and they share two or more N, O or C neighbours. A bond is listed as broken or made only if their distance also changes by over 0.5 Å, and a metal's contacts with metals, Si or Ge aren't listed.", "stablest_charge_at_mid-gap": {"r²SCAN": "0", "r²SCAN+rVV10": "0", "PBEsol": "0", "HSE06": "+1", "DD-PBE0": "+1"}, "references'_moments_μB": {"the_free_atom": 2.0}, "mean_charge_levels_over_the_valence_edge_eV": {"r²SCAN": {"+2/+1": 1.61, "+1/0": 2.89}, "r²SCAN+rVV10": {"+2/+1": 1.67, "+1/0": 2.91}, "PBEsol": {"+2/+1": 1.62, "+1/0": 2.57}, "HSE06": {"+2/+1": 2.26, "+1/0": 3.65}, "DD-PBE0": {"+2/+1": 4.21, "+1/0": 5.74}}, "methods_agree_on": {"the_stablest_charge": false, "the_sign_from_its_crystal": true, "the_sign_from_the_free_atom": true}, "by_charge": {"+1": {"mean_from_its_crystal_eV": {"r²SCAN": 2.44, "r²SCAN+rVV10": 2.37, "PBEsol": 2.56}, "mean_from_the_free_atom_eV": {"r²SCAN": -0.69, "r²SCAN+rVV10": -1.02, "PBEsol": -1.0, "HSE06": -0.88, "DD-PBE0": -1.28}, "r²SCAN_lowest_sites": {"cell 1": {"charge_correction_in_that_eV": 0.48, "film's_bonds_changed": "none", "neighbours_Å": "O 2.42, O 2.48", "guest's_Bader_charge_e": 0.85, "cell's_moment_μB": 1.0, "guest's_Hirshfeld_moment_μB": 0.76, "highest_filled_level": {"over_the_film's_valence_edge_eV": 1.99, "share_on_the_guest": 0.68}, "lowest_empty_level": {"over_the_film's_valence_edge_eV": 3.77, "share_on_the_guest": 0.63}}, "cell 2": {"charge_correction_in_that_eV": 0.49, "film's_bonds_changed": "none", "neighbours_Å": "O 2.47, O 2.52, O 2.54", "guest's_Bader_charge_e": 0.82, "cell's_moment_μB": 1.0, "guest's_Hirshfeld_moment_μB": 0.84, "highest_filled_level": {"over_the_film's_valence_edge_eV": 1.79, "share_on_the_guest": 0.78}, "lowest_empty_level": {"over_the_film's_valence_edge_eV": 3.63, "share_on_the_guest": 0.73}}, "cell 3": {"from_its_crystal_eV": 2.54, "charge_correction_in_that_eV": 0.51, "film's_bonds_changed": "none", "neighbours_Å": "O 2.37, O 2.38", "guest's_Bader_charge_e": 0.82, "cell's_moment_μB": 1.0, "guest's_Hirshfeld_moment_μB": 0.83, "highest_filled_level": {"over_the_film's_valence_edge_eV": 1.71, "share_on_the_guest": 0.74}, "lowest_empty_level": {"over_the_film's_valence_edge_eV": 3.48, "share_on_the_guest": 0.62}}}}, "+2": {"mean_from_its_crystal_eV": {"r²SCAN": 4.03, "r²SCAN+rVV10": 3.83, "PBEsol": 3.77}, "mean_from_the_free_atom_eV": {"r²SCAN": 0.9, "r²SCAN+rVV10": 0.44, "PBEsol": 0.2, "HSE06": 0.37, "DD-PBE0": -0.37}, "r²SCAN_lowest_sites": {"cell 1": {"charge_correction_in_that_eV": 2.11, "film's_bonds_changed": "none", "neighbours_Å": "O 2.35, O 2.37, O 2.46, O 2.60", "guest's_Bader_charge_e": 1.54, "cell's_moment_μB": 0, "lowest_empty_level": {"over_the_film's_valence_edge_eV": 2.29, "share_on_the_guest": 0.53}}, "cell 2": {"charge_correction_in_that_eV": 1.96, "film's_bonds_changed": "none", "guest's_Bader_charge_e": 1.53, "cell's_moment_μB": 0, "lowest_empty_level": {"over_the_film's_valence_edge_eV": 2.13, "share_on_the_guest": 0.58}}, "cell 3": {"from_its_crystal_eV": 4.29, "charge_correction_in_that_eV": 2.05, "film's_bonds_changed": "none", "guest's_Bader_charge_e": 1.52, "cell's_moment_μB": 0, "lowest_empty_level": {"over_the_film's_valence_edge_eV": 2.13, "share_on_the_guest": 0.51}}}}}, "doubts": ["The cells are too small for a higher charge, which may be stabler.", "Some of these results are doubtful; see the notes after them."], "notes_on_the_results": {"doubts": ["No lower charge than the stablest was tried."]}, "run_times": ["the guest's starting places, by geometry alone, 3 runs: 17 to 60 s each on 4 vCPUs (Intel Xeon).", "relaxations with a learned potential, and not DFT, 18 runs (145 atoms): 6 to 44 s each on one shared H100.", "relaxations at each charge, in r²SCAN at the searches' cutoff, in our DFT code, 3 runs (145 atoms): 1,918 to 11,083 s each on 8 vCPUs (AMD EPYC, AMD EPYC 9755, Intel Xeon).", "single points in r²SCAN, then r²SCAN+rVV10, then PBEsol, with the search for lower states, in our DFT code, 12 runs (144 to 145 atoms): 53 to 514 s each on 8 vCPUs (AMD EPYC, AMD EPYC 9755, Intel Xeon).", "single points in HSE06, then DD-PBE0, with the search for lower states, in our DFT code, 3 runs (144 atoms): 16 to 21 s each on one H200.", "single points in HSE06, then DD-PBE0, with the search for lower states, in our DFT code, 9 runs (145 atoms): 17 to 44 s each on one H100.", "relaxations of the film with the guest taken out, in r²SCAN at the searches' cutoff, in our DFT code, 3 runs (144 atoms): 223 to 362 s each on 4 vCPUs (AMD EPYC 9755).", "single points in r²SCAN, with the search for lower states, in our DFT code, 2 runs (144 atoms): 117 to 130 s each on 8 vCPUs (AMD EPYC 9755, Intel Xeon).", "the free atom in r²SCAN, in our DFT code (1 atoms): 185 s on 8 vCPUs (AMD EPYC).", "the free atom in r²SCAN+rVV10, in our DFT code (1 atoms): 380 s on 8 vCPUs (AMD EPYC).", "the free atom in PBEsol, in our DFT code (1 atoms): 100 s on 8 vCPUs (AMD EPYC).", "the free atom in HSE06, in our DFT code (1 atoms): 107 s on 8 vCPUs (AMD EPYC).", "the free atom in DD-PBE0, in our DFT code (1 atoms): 139 s on 8 vCPUs (AMD EPYC).", "the guest's own crystal, relaxed in r²SCAN, in our DFT code (4 atoms): 27 s on 8 vCPUs (AMD EPYC).", "the guest's own crystal, relaxed in r²SCAN+rVV10, in our DFT code (4 atoms): 42 s on 8 vCPUs (AMD EPYC).", "the guest's own crystal, relaxed in PBEsol, in our DFT code (4 atoms): 17 s on 8 vCPUs (AMD EPYC)."]}